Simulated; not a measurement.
{"formula": "CsRbTl2Br8", "space_group": "I-4", "property": "electric field gradients and quadrupole couplings", "method": {"name": "r²SCAN+rVV10", "program": "dft", "known_error": "In our tests on 74 crystals, 83 quadrupole couplings of various elements lay typically 10% from the measured ones, and within 25% four times in five, though small ones can be far off."}, "notes": ["The gradients are for atoms at rest. Vzz is the tensor's principal value of largest size. A coupling is the size of eQVzz/h, for the isotope's tabulated quadrupole moment Q (Stone, IAEA, INDC(NDS)-0833, 2021). A site's number counts its element's sites in the structure's order.", "Spin–orbit coupling is left out, which can move the gradients at and beside Tl. In our tests it moved some heavy elements' by next to nothing, and Bi's in Bi₂Se₃ by over half.", "We haven't compared a gradient at Tl1 and Tl2 with measurement, so the known error doesn't cover it.", "The remaining notes are on the crystal's structure and ground state.", "The gap of a halide in r²SCAN+rVV10 is typically 25 to 35% too narrow, by our tests."], "values": {"sites": {"Cs": {"Vzz_1e21_V_per_m2": 0.33, "asymmetry": 0.0, "isotope": "133Cs", "quadrupole_coupling_size_MHz": 0.027, "highest_NQR_line_MHz": 0.006}, "Rb": {"Vzz_1e21_V_per_m2": 0.44, "asymmetry": 0.0, "isotope": "87Rb", "quadrupole_coupling_size_MHz": 1.41, "highest_NQR_line_MHz": 0.705}, "Tl1": {"Vzz_1e21_V_per_m2": 1.48, "asymmetry": 0.0}, "Tl2": {"Vzz_1e21_V_per_m2": 6.05, "asymmetry": 0.0}, "Br1": {"Vzz_1e21_V_per_m2": 44.9, "asymmetry": 0.04, "Vzz_axis": "towards a neighbouring Tl", "isotope": "79Br", "quadrupole_coupling_size_MHz": 335, "highest_NQR_line_MHz": 168}, "Br2": {"Vzz_1e21_V_per_m2": 44.5, "asymmetry": 0.07, "Vzz_axis": "towards a neighbouring Tl", "isotope": "79Br", "quadrupole_coupling_size_MHz": 332, "highest_NQR_line_MHz": 166}}}, "structure": {"cell": {"a": 7.505, "c": 16.56}, "sites": [["Cs", "2a", 0, 0, 0], ["Rb", "2c", 0, 0.5, 0.25], ["Tl", "2b", 0, 0, 0.5], ["Tl", "2d", 0, 0.5, 0.75], ["Br", "8g", 0.1566, 0.238, 0.4107], ["Br", "8g", 0.1687, 0.7368, 0.8352]], "relaxed_in": "r²SCAN+rVV10", "starting_structure": "a calculated one from the Alexandria database"}, "ground_state": {"method": "r²SCAN+rVV10", "program": "dft", "energy_above_hull_meV_per_atom": 23, "magnetic_order": "none"}, "notes_on_the_results": {"notes": ["By Löwdin's projections, Br1's p orbital along the axis of Vzz holds 1.53 electrons, and the two across it 1.91 each on average; Br2's p orbital along the axis of Vzz holds 1.53 electrons, and the two across it 1.92 each on average. These counts move charge from anions to cations, so they compare only between sites with like neighbours, and to about 0.03 electron. In our tests such counts followed large changes of a gradient, but not always those of about 10%."]}, "run_times": {"this_property": ["r²SCAN+rVV10 single point with electric field gradients (12 atoms, 75 k-points): 44 s on 4 vCPUs (Intel Xeon).", "r²SCAN+rVV10 single point (12 atoms, 75 k-points): 63 s on 4 vCPUs (Intel Xeon).", "Together these used 7.1 vCPU-minutes."]}}